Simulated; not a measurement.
{"film": "amorphous In–Ga–Zn oxide (In:Ga:Zn = 3:2:1)", "defect": "an oxygen vacancy", "method": "Plane-wave PAW DFT in VASP 6.6.1, with the potentials In_d, Ga_d_GW, Zn, O and H, at 450 eV, in a periodic amorphous cell of about 72 metal atoms, made self-consistent at the one k-point (¼, ¼, ¼). Each run begins with a rough one in PBEsol, which in a charged cell gives a BRMIX warning, as it starts from neutral atoms. Every run is a single point at a structure that r²SCAN relaxed in our DFT code, in a cell that a learned potential had quenched. A defect's structure is a minimum from a search about one site. It needn't be the lowest there, nor its charge the stable one. The cell has one defect for about 100 O, and a uniform background cancels any charge. Its O are matched to the perfect film's by the least movement, which also names any vacant site, and a distance from the defect is from the nearest of that site and its H. r²SCAN and LAK are meta-GGAs, and HSE06 is a screened hybrid. A quadrupole coupling, as NMR sees it, is C_Q = eQV_zz/h, where V_zz is the largest principal value in size of the electric field gradient at the nucleus, with the atoms at rest and no spin. η is that tensor's asymmetry, from 0 to 1, and near 1 the sign of C_Q means little. Q is 2.85783 for ²H, −25.58 for ¹⁷O, 772 for ¹¹⁵In, 107 for ⁷¹Ga and 122 for ⁶⁷Zn, in mb (Pyykkö, Mol. Phys. 116, 1328, 2018), the last good to 8%. The cores are frozen, so their polarisation is left out. The atoms described are any H, any hydroxyl's O, the nearest metal to any H on metal and, where electrons are trapped, the nearby metal or pair of metals whose spheres gain most s electrons in r²SCAN. Beside an H, those must also match the metals that hold the electrons in our DFT code. If that leaves no O or no metal, the most changed one is added, which is that within 4 Å whose 1s level the defect moves most, up or down. In, Ga and Zn count as bonded to O within 2.65, 2.35 and 2.5 Å, and to H within 2.45, 2.2 and 2.25, and H to O within 1.3.", "film's_making": "The film is modelled by 8 cubic, periodic and stoichiometric cells of 174 atoms, with no surface and no hydrogen of their own. A learned potential cooled each from a melt, at 10 K/ps from 1,900 to 700 K, at no pressure. r²SCAN relaxed the cells to zero pressure, though a cube keeps a shear stress of about 1 GPa, and aged them: it put a vacancy (neutral, and +2) or a proton at each O, or a hydride beside each metal atom, relaxed, undid that and relaxed again, and kept any form that was over 0.04 eV lower with no O–O or metal–metal bond. A wider search can still find lower ones. A sputtered or ALD film isn't made so, and its structure may differ.", "known_errors": "Against PySCF's r²SCAN with all electrons in 11 small molecules, the gradients at In, Ga and Zn were on average 10 to 12% too small with the usual potentials, and 2 to 4% with semicore ones, which free the next s and p shells. With either they were about 4% too small at O, and 3% too large at H. In four cells of amorphous InGaZnO₄, semicore potentials raised In's by 10%, Ga's by 9% and Zn's by 4%. No value here is corrected for that. In five defects' cells with the usual potentials, a cutoff of 600 eV or four k-points moved an element's in r²SCAN by under 1% on average. No larger cell was tried, and no second code has repeated a film.", "lab_check": "Against seven measured couplings of Zn, Ga and O in crystalline oxides and hydroxides, r²SCAN's median miss was 20%, which misses our bar of 15%, LAK's 20% and HSE06's 18%. r²SCAN's were 20 to 26% too small at three Ga, 43% at the one Zn, and up to 17% too large at three O. With semicore potentials, which we tried afterwards, its median miss was 18%. We found none at In or H, or in a film.", "series": "Quadrupole couplings: oxygen vacancies in amorphous In–Ga–Zn oxide (In:Ga:Zn = 3:2:1)", "cell": {"name": "cell 7, site 76", "atoms_with_no_defect": "In36 Ga24 Zn12 O102", "side_Å": 13.07, "film's_density_g/cm³": 6.15}, "charge": "0", "metals_about_the_vacant_site_in_the_perfect_film": "In3", "atoms_within_4_Å_of_the_defect_or_described_below,_by_their_numbers_in_this_cell,_xyz_in_Å": "the vacant site: 0.00 0.00 0.00; In 31: 1.22 -1.38 -0.32; In 14: -1.14 -0.22 -1.55; O 81: 1.80 -0.42 1.52; O 88: -2.08 1.20 0.04; In 34: -0.37 2.47 0.13; O 83: -0.40 2.11 -2.07; O 93: 1.67 2.50 0.14; In 27: -1.90 0.61 2.28; O 132: -0.85 -3.09 0.25; O 147: -2.68 -1.65 -1.08; Ga 45: 1.05 -1.05 3.08; O 112: -0.24 0.19 3.46; In 25: 2.91 1.39 1.37; O 123: -0.92 2.53 2.26; O 171: 2.51 -1.59 -1.96; O 98: -0.72 -1.80 -3.06; O 97: -2.73 -1.31 2.28; O 106: 3.84 0.35 -0.20; O 131: 1.95 -3.36 0.38; O 154: -2.72 0.58 -2.82", "nuclei": [{"nucleus": "¹⁷O of atom 88", "is": "the most changed O within 4 Å", "neighbours_(and_how_many_O_each_metal_has)": "In at 2.13 Å (5 O), In at 2.29 Å (5 O), In at 2.32 Å (6 O), In at 2.33 Å (5 O)", "from_the_defect_Å": 2.4, "in_the_perfect_film": "In at 2.11 Å (5 O), In at 2.15 Å (6 O), In at 2.22 Å (6 O), In at 2.40 Å (6 O)", "moved_from_there_Å": 0.74, "in_the_perfect_film_in_r²SCAN": {"C_Q_MHz": -2.82, "η": 0.43}, "C_Q_MHz": {"r²SCAN": -2.38, "LAK": -2.3, "HSE06": -2.46}, "η": {"r²SCAN": 0.48, "LAK": 0.54, "HSE06": 0.45}}, {"nucleus": "¹¹⁵In of atom 31", "is": "a metal with a share of the trapped electrons", "neighbours": "O at 2.10, 2.16 and 2.22 Å; nearest metal In at 2.90 Å", "from_the_defect_Å": 1.87, "in_the_perfect_film": "O at 2.08, 2.10, 2.13, 2.14 and 2.37 Å; nearest metal Ga at 2.93 Å", "moved_from_there_Å": 0.63, "s_electrons_gained_in_r²SCAN": 0.13, "in_the_perfect_film_in_r²SCAN": {"C_Q_MHz": 275, "η": 0.82}, "C_Q_MHz": {"r²SCAN": 314, "LAK": 319, "HSE06": 329}, "η": {"r²SCAN": 0.38, "LAK": 0.44, "HSE06": 0.41}}, {"nucleus": "¹¹⁵In of atom 14", "is": "a metal with a share of the trapped electrons", "neighbours": "O at 2.16, 2.18, 2.22, 2.33 and 2.50 Å; nearest metal In at 2.90 Å", "from_the_defect_Å": 1.94, "in_the_perfect_film": "O at 2.08, 2.13, 2.14, 2.15, 2.39 and 2.40 Å; nearest metal In at 3.10 Å", "moved_from_there_Å": 0.17, "s_electrons_gained_in_r²SCAN": 0.09, "in_the_perfect_film_in_r²SCAN": {"C_Q_MHz": -232, "η": 0.43}, "C_Q_MHz": {"r²SCAN": -207, "LAK": -223, "HSE06": -223}, "η": {"r²SCAN": 0.65, "LAK": 0.58, "HSE06": 0.64}}], "other_atoms_within_4_Å": {"columns": "the atom (and its neighbours), its distance from the defect in Å, C_Q in MHz in the perfect film in r²SCAN, the same here in r²SCAN, LAK and HSE06, and η here in r²SCAN", "rows": ["O 81 (In2Ga) 2.39 5.06 5.80 5.35 6.09 0.06", "In 34 (5 O, was 6 O) 2.50 224 190 188 202 0.55", "O 83 (In4) 2.98 -2.95 -3.06 -2.85 -3.32 0.73", "O 93 (In2Zn) 3.01 4.46 4.39 4.00 4.65 0.32", "In 27 (6 O, was 5 O) 3.02 454 383 379 399 0.34", "O 132 (In2Ga) 3.22 -4.94 -4.18 -3.98 -4.40 0.73", "O 147 (In4) 3.33 -1.90 -2.00 -1.87 -2.11 0.59", "Ga 45 (4 O) 3.42 14.0 16.7 16.7 17.3 0.52", "O 112 (In2Ga) 3.47 3.68 4.29 4.08 4.43 0.39", "In 25 (5 O) 3.50 129 114 113 119 0.84", "O 123 (In3Ga) 3.52 -3.01 -2.27 -2.10 -2.45 0.68", "O 171 (InGaZn) 3.56 5.83 6.21 5.75 6.42 0.26", "O 98 (In2Ga) 3.62 5.93 5.49 5.13 5.67 0.88", "O 97 (In3Ga) 3.80 -2.52 -1.89 -1.77 -2.00 0.88", "O 106 (In2Ga, was In3Ga) 3.86 3.70 5.94 5.54 6.18 0.42", "O 131 (In2Ga2) 3.90 3.42 2.44 2.34 2.57 0.81", "O 154 (In3Ga) 3.96 3.10 3.29 3.05 3.48 0.32"]}, "run_times": ["r²SCAN ground state, with core levels and field gradients, in VASP, 2 runs (173 to 174 atoms): 863 to 1,096 s each on 16 vCPUs (AMD EPYC, Intel Xeon).", "LAK ground state, with core levels and field gradients, in VASP (173 atoms): 1,084 s on 16 vCPUs (AMD EPYC).", "HSE06 ground state, with core levels and field gradients, in VASP (173 atoms): 5,172 s on 16 vCPUs (AMD EPYC)."]}